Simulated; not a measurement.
{"formula": "C6H8KN5O2", "space_group": "C2/c", "property": "spin–orbit splittings at the band edges", "method": {"name": "r²SCAN with spin–orbit coupling", "program": "dft", "known_error": "In our tests on 11 semiconductors with no atom heavier than tellurium, r²SCAN's split-off energies were typically 5% under the measured ones (in Carrier and Wei, arXiv:cond-mat/0403409), while its gaps are usually too narrow, and its spin splittings have had only one test against measurement (Sakano et al., arXiv:1205.3005)."}, "notes": ["The bands, and so the gap, were made self-consistent with spin–orbit coupling, with no atom moved.", "The crystal has an inversion, which with time reversal keeps every level twofold, so no band's spins are split.", "Coordinates of k are in the reciprocal axes of the conventional cell.", "The remaining notes are on the crystal's structure and ground state.", "The gap in r²SCAN+rVV10 is typically 20 to 30% too narrow, by our tests."], "values": {"r²SCAN_gap_without_the_coupling_eV": 3.98, "r²SCAN_gap_with_the_coupling_eV": 3.98, "valence_top_at": "zone-boundary point k = (0.5, 0.5, 0)", "conduction_bottom_at": "Γ", "valence_spin_splitting_meV": 0, "valence_spin_splitting_coefficient_α_eV_Å": 0, "conduction_spin_splitting_meV": 0, "conduction_spin_splitting_coefficient_α_eV_Å": 0}, "structure": {"cell": {"a": 12.009, "b": 12.257, "c": 7.041, "beta": 116.21}, "sites": [["K", "4a", 0, 0, 0], ["C", "4e", 0, 0.413, 0.25], ["C", "4e", 0, 0.5316, 0.25], ["C", "8f", 0.101, 0.2415, 0.2762], ["C", "8f", 0.1059, 0.3544, 0.2785], ["O", "8f", 0.1576, 0.0925, 0.8668], ["N", "4e", 0, 0.1845, 0.25], ["N", "8f", 0.0605, 0.3041, 0.7835], ["N", "8f", 0.1015, 0.4062, 0.8061], ["H", "8f", 0.1361, 0.1705, 0.8458], ["H", "8f", 0.1819, 0.1943, 0.2952], ["H", "8f", 0.1898, 0.3958, 0.2974], ["H", "8f", 0.2411, 0.0889, 0.9857]], "relaxed_in": "r²SCAN+rVV10", "starting_structure": "a measured one from the Crystallography Open Database"}, "ground_state": {"method": "r²SCAN+rVV10", "program": "dft", "energy_above_hull_meV_per_atom": 199, "magnetic_order": "none"}, "notes_on_the_results": {"notes": ["Without the coupling, neither edge is a threefold level that lies clear of the other bands, so no split-off energy is given.", "The remaining notes are on the crystal's structure and ground state.", "Its volume ends 6% smaller than in the measured structure from which it began. The calculation leaves out thermal and zero-point expansion."]}, "run_times": {"this_property": ["r²SCAN single point (44 atoms, 24 k-points): 16 s on 4 vCPUs (AMD EPYC).", "r²SCAN single point (44 atoms, 90 k-points): 16 s on 16 vCPUs (AMD EPYC).", "r²SCAN single point with band energies, 3 runs (44 atoms, 24 k-points): from 6 s (bands at 8 k-points) to 13 s (bands at 68 k-points) on 16 vCPUs (AMD EPYC), summing to 29 s.", "r²SCAN+SOC single point with band energies (44 atoms, 24 k-points, with a search for the band edges over many further k-points): 25 s on 16 vCPUs (AMD EPYC).", "Together these used 20 vCPU-minutes."]}}